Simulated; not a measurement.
{"formula": "Gd3Pd2", "space_group": "P2_1/c", "property": "altermagnetism and spin splitting", "method": {"name": "r²SCAN", "program": "dft", "known_error": "Its classing of a given order agreed with a second analysis for all 137 antiferromagnets in our tests, so it is as sure as the calculated order and structure."}, "notes": ["These values belong to the calculated collinear order, which may well not be the real one, and another order would have others.", "The remaining notes are on the crystal's structure and ground state.", "r²SCAN can choose the wrong magnetic order in a metal."], "caution": "The crystal's structure or ground state is in some doubt; see the notes after the results.", "structure": {"cell": {"a": 4.024, "b": 8.155, "c": 7.473, "beta": 90.51}, "sites": [["Gd", "2a", 0, 0, 0], ["Gd", "4e", 0.4963, 0.1706, 0.3408], ["Pd", "4e", 0.0046, 0.628, 0.868]], "relaxed_in": "r²SCAN", "starting_structure": "a calculated one from the Materials Project"}, "values": {"is_altermagnet": false, "largest_spin_moment_within_a_sphere_μB": 7.2, "best_other_order_less_best_altermagnet_meV_per_magnetic_atom": -21}, "ground_state": {"method": "r²SCAN", "program": "dft", "energy_above_hull_meV_per_atom": 35, "magnetic_order": "antiferromagnetic", "kind_of_order_is_decided_in_this_method": false}, "notes_on_the_results": {"notes": ["In the calculated order, spins are parallel out to 3.51 Å, and opposed in 2/3 of the Gd1–Gd2 pairs at 3.56 Å and in all of the Gd2–Gd2 pairs at 3.66 Å. An element's sites are numbered as they come in the structure. The real crystal's pattern can be another.", "It isn't an altermagnet, since a translation takes one spin's atoms to the other's, which makes the two spins' bands the same at every k-point. Of the orders that were searched, the best altermagnet lies 21 meV per Gd higher. That compares the best order of each sort on the structure and k-points of the search's rougher runs, and so leaves out what each gains by relaxing.", "The remaining notes are on the crystal's structure and ground state.", "The crystal's structure is within 0.1 Å of space group Pbam.", "The crystal's relaxation began in space group P4/mbm with 10 atoms in the primitive cell, and didn't keep that symmetry.", "Another structure of this formula, one built by analogy with a form of Gd₃Ni₂, in space group C2/m, lies 22 meV per atom below the crystal.", "The magnetic order is undecided, since the lowest states are too close to rank with confidence."]}}